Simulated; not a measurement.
{"formula": "Cu2CdGeS4", "space_group": "Pmn2_1", "property": "point defect", "of": {"defect": "interstitial H"}, "method": {"name": "HSE06 supercell at one k-point, with the atoms held where r²SCAN left them after a search in PBEsol, and corrected for its size", "program": "VASP 6.6.1, with our DFT code for the band gap and the permittivities, and pydefect 0.10.1 for the correction", "known_error": "Hydrogen's levels were 0.09 eV from measured ones on average in eight semiconductors."}, "notes": ["Charges from +1 to −1 were calculated, in a supercell of 64 atoms whose images lie 11.9 Å apart. There, at one mean-value k-point, away from Γ, VASP relaxed twelve defect structures with PBEsol, and then, with r²SCAN, the best at each charge that the defect held. A relaxation stops, often at its first step in the second functional, once it is predicted to gain under 4 meV more in the first or 8 meV in the second, and that gain is counted. One that runs out of steps may have up to 50 meV left. The size correction (after Kumagai and Oba) uses a static permittivity of 9.8 to 10.7 by axis.", "Only its likeliest places were calculated, so a lower one may have been missed. Only the nearest neighbours are listed, so longer bonds may be left out.", "The remaining notes are on the crystal's structure and ground state.", "r²SCAN puts Cu's and Ag's filled d levels too high, so such a compound's gap is typically 0.6 to 1.1 eV too narrow, and can close."], "caution": "Some of these results are doubtful; see the notes after them.", "structure": {"cell": {"a": 7.698, "b": 6.536, "c": 6.293}, "sites": [["Cu", "4b", 0.2494, 0.172, 0], ["Cd", "2a", 0, 0.3423, 0.498], ["Ge", "2a", 0, 0.6776, 0.9958], ["S", "2a", 0, 0.3451, 0.9027], ["S", "2a", 0, 0.7047, 0.3523], ["S", "4b", 0.2304, 0.8449, 0.863]], "relaxed_in": "r²SCAN", "starting_structure": "a measured one from the Crystallography Open Database"}, "values": {"host_band_gap_eV": 1.67, "stable_charges": null, "transition_levels": [{"charges": "+1/-1", "above_valence_band_eV": null, "below_conduction_band_eV": null}]}, "ground_state": {"method": "r²SCAN", "program": "our DFT code", "energy_above_hull_meV_per_atom": 0, "magnetic_order": "none"}, "notes_on_the_results": {"notes": ["VASP then ran HSE06 on three of the defect's structures and on the perfect cell, with the atoms held. Those are the states that were stable in r²SCAN or might become so, and the hybrid hasn't tested any other charge. The valence-band top is the perfect cell's highest level, moved by r²SCAN's step from its k-point to the true top, and the gap of 1.7 eV is HSE06's by our DFT code.", "As the Fermi level rises through the gap, the defect's charge seems to go from +1 to −1. (+1/−1) isn't settled: at a charge of 0, the search for a trapped electron found only one that has at most a quarter of its orbital on any one atom, and whose depth this method can't give. Whatever that state's energy, the charges +1 and −1 cross 1.18 eV above the valence-band top and 0.50 eV below the conduction-band bottom, so the donor level is at least that deep. The charge of −1 may not be stable at all, since the state at a charge of 0 may lie lower.", "Counting from the valence-band top, the study from r²SCAN's energies, in the same gap, has (+1/−1) at 1.14 eV.", "At a charge of +1, it has 1 S at 1.39 Å, and one Cu atom has moved 0.7 Å away from it. At a charge of −1, it has 1 Ge at 1.60 Å.", "These further numbers aren't settled. By HSE06's own states, at +1, 0 and −1, (+1/0) lies 0.06 eV inside the conduction band."]}, "run_times": {"this_property": ["Our DFT code, r²SCAN single point (16 atoms, 36 k-points): 9 s on 4 vCPUs (AMD EPYC).", "Our DFT code, HSE06 single point (16 atoms, 54 k-points): 75 s on 16 vCPUs (AMD EPYC).", "Our DFT code, r²SCAN single point with band energies (16 atoms, 64 k-points, bands at 4 k-points): 14 s on 4 vCPUs (AMD EPYC).", "Our DFT code, r²SCAN DFPT Γ-point phonons, permittivity and Born charges with their ground state (16 atoms, 72 k-points, 504-point k-mesh for the density and further k-points of its own for the field's response): 3.0 min on 16 vCPUs (AMD EPYC).", "pydefect, finite-size charge corrections, 18 runs: 2 to 3 s each on 4 vCPUs, summing to 38 s.", "Its runs, timed or not, include those on the perfect crystal, and the semilocal search for the defect's structures."]}}